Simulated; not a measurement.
{"formula": "ScTi4Pt5", "space_group": "P4/mmm", "property": "electric field gradients and quadrupole couplings", "method": {"name": "r²SCAN", "program": "dft", "known_error": "These runs use the DFT code's usual PAW data, as the ground state did."}, "notes": ["The gradients are for atoms at rest. Vzz is the tensor's principal value of largest size. A coupling is the size of eQVzz/h, for the isotope's tabulated quadrupole moment Q (Stone, IAEA, INDC(NDS)-0833, 2021). A site's number counts its element's sites in the structure's order.", "Spin–orbit coupling is left out, which can move the gradients at and beside Pt. In our tests it moved some heavy elements' by next to nothing, and Bi's in Bi₂Se₃ by over half.", "The gradients are those of the magnetic state, whose order, uneven filling of the orbitals or slight distortion can give a site a gradient or an asymmetry that the structure's symmetry forbids. Where it makes a site's atoms differ, the largest is given. An NQR line leaves out the hyperfine field of that order, which would split it.", "The remaining notes are on the crystal's structure and ground state.", "r²SCAN can give a metal moments that are too large, or that the real one lacks, and can choose the wrong order."], "caution": "Some of these results are doubtful; see the notes after them.", "structure": {"cell": {"a": 2.854, "c": 19.312}, "sites": [["Sc", "1a", 0, 0, 0], ["Ti", "2g", 0, 0, 0.2021], ["Ti", "2g", 0, 0, 0.4008], ["Pt", "1d", 0.5, 0.5, 0.5], ["Pt", "2h", 0.5, 0.5, 0.1048], ["Pt", "2h", 0.5, 0.5, 0.3012]], "relaxed_in": "r²SCAN", "starting_structure": "a calculated one from the Alexandria database"}, "values": {"sites": {"Sc": {"Vzz_1e21_V_per_m2": -3.06, "asymmetry": 0.0, "isotope": "45Sc", "quadrupole_coupling_size_MHz": 16.3, "highest_NQR_line_MHz": 3.48}, "Ti1": {"Vzz_1e21_V_per_m2": 0.95, "asymmetry": 0.0, "isotope": "49Ti", "quadrupole_coupling_size_MHz": 5.68, "highest_NQR_line_MHz": 1.22}, "Ti2": {"Vzz_1e21_V_per_m2": 0.79, "asymmetry": 0.0, "isotope": "49Ti", "quadrupole_coupling_size_MHz": 4.71, "highest_NQR_line_MHz": 1.01}, "Pt1": {"Vzz_1e21_V_per_m2": -9.01, "asymmetry": 0.0, "Vzz_axis": "along c"}, "Pt2": {"Vzz_1e21_V_per_m2": -2.91, "asymmetry": 0.0, "Vzz_axis": "along c"}, "Pt3": {"Vzz_1e21_V_per_m2": -7.38, "asymmetry": 0.0, "Vzz_axis": "along c"}}}, "ground_state": {"method": "r²SCAN", "program": "dft", "energy_above_hull_meV_per_atom": 64, "magnetic_order": "antiferromagnetic", "kind_of_order_is_decided_in_this_method": false}, "notes_on_the_results": {"notes": ["By Löwdin's projections in the DFT code, Pt1's d orbitals hold 8.91 electrons, and dxy + dx²−y² − (dxz + dyz)/2 − dz² is −0.01, with z along the axis of Vzz; Pt2's d orbitals hold 8.93 electrons, and dxy + dx²−y² − (dxz + dyz)/2 − dz² is −0.01, with z along the axis of Vzz; Pt3's d orbitals hold 8.92 electrons, and dxy + dx²−y² − (dxz + dyz)/2 − dz² is −0.02, with z along the axis of Vzz. These counts move charge from anions to cations, so they compare only between sites with like neighbours, and to about 0.03 electron. A positive imbalance makes Vzz more positive, but uneven p orbitals, which aren't counted, often outweigh it.", "The gradient at Pt1, Pt2 and Pt3 is what is left of large parts that cancel.", "At Sc, Ti1 and Ti2, a coarser mesh of k-points may change the gradient by up to a quarter, or by 0.04 × 10²¹ V/m² where it is small.", "We haven't compared a gradient at Pt1, Pt2 and Pt3 with measurement, so the known error doesn't cover it.", "The remaining notes are on the crystal's structure and ground state.", "The magnetic order is undecided, since the lowest states are too close to rank with confidence."]}, "run_times": {"this_property": ["r²SCAN single point with electric field gradients (10 atoms, 2,400 k-points, spin-polarised): 95 s on 16 vCPUs (Intel Xeon).", "r²SCAN single point with electric field gradients on a coarser k-mesh as a check (10 atoms, 1,156 k-points, spin-polarised): 5.9 min on 4 vCPUs (Intel Xeon).", "r²SCAN single point (10 atoms, 576 k-points, spin-polarised): 51 s on 16 vCPUs (Intel Xeon).", "Together these used 62 vCPU-minutes."]}}